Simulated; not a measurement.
{"formula": "CsSrMn2Cl8", "space_group": "P-3", "property": "Bader charges", "method": {"name": "r²SCAN+U+rVV10 (U = 1.7 eV on Mn), with Bader's analysis of the density", "program": "our DFT code", "known_error": "In our tests on over 100 crystals, our DFT code's and VASP's mean charges of an element differed by 0.01 e in the median, and by about 0.3 e at most, in perchlorates, where our DFT code's match a calculation with all the electrons."}, "notes": ["Sites are numbered by element in the order of the structure's list, and are given only where an element's atoms differ by 0.05 e or more.", "A Bader charge is not an oxidation state: in a salt it's usually smaller, and in an alloy it also counts how the atoms share the space.", "Our own script averages the atoms' charges, and gives any maximum of the density on a bond between two like atoms of a non-metal or metalloid to those atoms.", "Electrons between the atoms, as in an electride, count as an atom's unless the density has a maximum there.", "The remaining notes are on the crystal's structure and ground state.", "r²SCAN+U+rVV10 can choose the wrong magnetic order, or give one to a crystal that really has none."], "caution": "The crystal's structure or ground state is in some doubt; see the notes after the results.", "structure": {"cell": {"a": 6.584, "c": 9.458}, "sites": [["Cs", "1a", 0, 0, 0], ["Sr", "1b", 0, 0, 0.5], ["Mn", "2d", "1/3", "2/3", 0.2436], ["Cl", "2d", "1/3", "2/3", 0.0057], ["Cl", "6g", -0.0129, 0.3355, 0.3115]], "relaxed_in": "r²SCAN+U+rVV10 (U = 1.7 eV on Mn)", "starting_structure": "a calculated one from the Alexandria database"}, "values": {"mean_charges_e": {"Cs": 0.89, "Sr": 1.63, "Mn": 1.48, "Cl": -0.68}, "charges_of_unlike_sites_e": {"Cl1": -0.6, "Cl2": -0.71}, "mean_basin_volumes_Å3": {"Cs": 38.3, "Sr": 18.8, "Mn": 13.0, "Cl": 33.9}}, "ground_state": {"method": "r²SCAN+U+rVV10", "program": "our DFT code", "energy_above_hull_meV_per_atom": 138, "magnetic_order": "ferromagnetic", "kind_of_order_is_decided_in_this_method": false}, "notes_on_the_results": {"notes": ["The remaining notes are on the crystal's structure and ground state.", "The magnetic order is undecided, since the lowest states are too close to rank with confidence.", "The ground state's Fermi level lies about 0.2 eV below a gap of about 4.1 eV, with 1 hole between them for every 12 atoms.", "The crystal comes out as a metal with its U, which suits insulators: a U favours moments, and an order of charges or orbitals that would open a gap can be missed."]}, "run_times": {"this_property": ["Our DFT code, r²SCAN+U+rVV10 single point with Bader charges (12 atoms, 288 k-points, spin-polarised): 57 s on 16 vCPUs (Intel Xeon)."]}}